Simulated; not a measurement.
{"formula": "Ni7PtSi8", "space_group": "P-1", "property": "surface energy and work function", "of": {"face": "(0 0 1)", "termination": "Ni3PtSi4, with Ni4Si4 at 1.69 Å beneath it as cut"}, "method": {"name": "r²SCAN on a slab", "program": "dft", "known_error": "In our r²SCAN tests, work functions were 0.2 eV too low on average and up to 0.7 (37 faces of 16 crystals), and five elements' mean surface energies within 21% of measurement; compounds' are untested."}, "notes": ["The slab has no spin, so any moment that Ni would take up at the face is left out.", "The surface stress is rough: in our test on one face of a metal, it went from 0.8 to 1.9 N/m with the mesh and the thickness.", "The cut breaks 20.5 Ni–Si (2.28 to 2.47 Å), 6.8 Pt–Si (2.40 to 2.49 Å), 5.1 Si–Si (2.66 to 2.67 Å), 3.4 Ni–Ni (2.75 Å) and 3.4 Ni–Pt (2.76 Å) bonds per nm², for the two new faces together.", "The slab is bare and stoichiometric. A learned potential (PET-OMat) chose its cut and starting positions, from which r²SCAN relaxed it. A reconstruction may have been missed, and no other thickness was tried.", "The values leave out spin–orbit coupling."], "values": {"surface_energy_J_per_m2": 1.89, "work_function_eV": 4.86, "tensile_surface_stress_averaged_over_directions_N_per_m": 0.2, "outer_atoms_move_out_from_slab_middle_A": {"Si": {"least": -0.18, "greatest": 0.04}, "Ni": -0.25, "Pt": -0.04}}, "structure": {"cell": {"a": 7.656, "b": 7.673, "c": 8.5, "alpha": 114.29, "beta": 114.22, "gamma": 95.03}, "sites": [["Ni", "2i", 0.0292, 0.3394, 0.3762], ["Ni", "2i", 0.1637, 0.9691, 0.6253], ["Ni", "2i", 0.2244, 0.914, 0.1265], ["Ni", "2i", 0.279, 0.5909, 0.8706], ["Ni", "2i", 0.3424, 0.53, 0.3794], ["Ni", "2i", 0.4132, 0.2199, 0.1277], ["Ni", "2i", 0.4682, 0.1573, 0.6195], ["Pt", "2i", 0.0911, 0.2807, 0.8744], ["Si", "2i", 0.066, 0.6376, 0.386], ["Si", "2i", 0.1123, 0.1903, 0.1305], ["Si", "2i", 0.1407, 0.067, 0.3815], ["Si", "2i", 0.2114, 0.6211, 0.1369], ["Si", "2i", 0.3071, 0.8889, 0.8759], ["Si", "2i", 0.3626, 0.4452, 0.6254], ["Si", "2i", 0.4018, 0.3054, 0.8744], ["Si", "2i", 0.4431, 0.8617, 0.6256]], "relaxed_in": "r²SCAN", "starting_structure": "an ordered model of a disordered alloy, made by putting other elements into a structure from the Materials Project or the Crystallography Open Database and relaxing it with the learned potential PET-OMat", "slab": {"atoms": 64, "thickness_A": 13.5, "surface_cell": {"a": 7.66, "b": 7.67, "gamma": 95.0}}}, "ground_state": {"method": "r²SCAN", "program": "dft", "energy_above_hull_meV_per_atom": 6, "magnetic_order": "none"}, "notes_on_the_results": {"notes": ["Another cut of this face gives 1.97 J/m²."]}, "run_times": {"this_property": ["The learned potential PET-OMat, first guess at the structure, which DFT may not use (32 atoms): 10 s on 4 vCPUs (Intel Xeon).", "The learned potential PET-OMat, screening and relaxations of candidate slabs, 3 runs (at most 112 atoms): from 49 s (1 face) to 3.6 min (14 faces) on 16 vCPUs, summing to 5.3 min.", "r²SCAN relaxation in a fixed cell, 4 runs (cell with vacuum): from 75 s (64 atoms, 25 k-points, 5 steps) to 2.9 min (96 atoms, 20 k-points, 5 steps) on 16 vCPUs (AMD EPYC), summing to 6.8 min.", "r²SCAN relaxation in a fixed cell (96 atoms, 20 k-points, cell with vacuum, 5 steps): 7 s on one H100 GPU.", "r²SCAN single point, 5 runs: from 70 s (32 atoms, 560 k-points) to 4.0 min (96 atoms, 42 k-points, cell with vacuum) on 16 vCPUs, summing to 11 min.", "r²SCAN single point, 3 runs: from 7 s (32 atoms, 640 k-points) to 8 s (96 atoms, 42 k-points, cell with vacuum) on one H100 GPU, summing to 22 s.", "Together these used 6.1 vCPU-hours and 29 s of an H100.", "These runs were for 5 cuts of its faces together."]}}